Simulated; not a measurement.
{"subject": "A step of wet etching: the Si–H bond of SiH₃–H, attacked in water by H₂O₂ with HCl, as an oxidant, with 3 further water molecules", "context": "The molecule can be a dissolved product of etching. The etchant is met in the SC-2 clean. Clusters and etchants are crossed systematically, so this needn't be a workable etch, and one step's rate isn't a film's etch rate.", "cluster_smiles": "[SiH3:1][H:2]", "etchant_smiles": "[OH:3][OH:4].Cl", "numbered_atoms": "1 is the centre, 2 leaves it, and 3 or an atom like it attacks, and parts from 4. Protons on N, O, S and halogens are free to move, so the names are of the starting forms.", "total_charge": 0, "method": {"search": "A learned potential (OrbMol-v2), with a correction for the solvent that we fitted to DFT, searched at random for the complexes, intermediates and saddles, with protons passing directly or by way of the other molecules. It kept only paths on which the named etchant breaks the named bond, though a water may bind the centre too, and which leave the cluster's other bonds whole. So an attack by another of the molecules, on another bond or on a capping group may be faster. Most of that search ran on a quicker network that we taught to copy the potential, which then refined the lowest. A further search sought only a 1,2-shift, in which the oxidant's O binds one end of the bond, and the other end moves on to it as the oxidant splits. All structures are closed shells, so no path by way of radicals, or of the solid's own electrons and holes, was searched.", "structures_and_vibrations": "B3LYP-D4 in PySCF, in a C-PCM continuum of water with SMD's radii (but at least 2 Å for metals), then converged the lowest candidates, followed each saddle downhill to both its ends by relaxations in short steps, and gave the vibrations, by differences of its forces. Its basis is def2-SVP on H to F, and def2-TZVP on heavier atoms without the main groups' f functions, with diffuse functions on N, chalcogens and halogens. Every structure, vibration and energy here is from DFT or beyond. ", "energies": "Final energies are single points by PySCF, in the def2-TZVPD basis with density fitting, in SMD's continuum of water at 25 °C, with SMD18's radii for Br and I and at least 2 Å for each metal. Elements past Kr have def2's scalar-relativistic core potentials, and there is no other relativity, no spin–orbit coupling and no counterpoise correction. The second continuum is C-PCM, with 1.2 times the van der Waals radii (1.32 Å for H, and at least 2.4 Å for metals) and no surface tensions. The values in a vacuum are on the same structures. There most ions with two or more negative charges don't bind their last electrons, which only the basis holds in. CCSD(T) is a composite estimate of its basis limit in a vacuum, with ωB97M-V's solvation energy added: Hartree–Fock in quadruple zeta, MP2's correlation extrapolated from triple and quadruple zeta (both by PySCF), and Psi4's DLPNO-CCSD(T) less its local MP2 in triple zeta, with its normal cut-offs, but for a tight one on pairs and looser ones on triples. The bases are jun-cc-pV(n+d)Z for H, B to F and Al to Cl, cc-pwCVnZ for the d block, and aug-cc-pwCVnZ less its highest diffuse shell for the heavier p block, with core potentials from Cu on. The d block's outer cores and the heavier p block's d shells are correlated, and other cores are frozen. On 14 small reactions of ours, the local approximation was 0.014 eV (0.6% of their mean size) from canonical CCSD(T) on average, and at most 0.04 eV (3%), and bound every complex a little too weakly.", "charges_and_bond_orders": "Charges, Wiberg's bond orders (both in intrinsic atomic orbitals) and frontier levels are ωB97M-V's in SMD. Atoms are numbered by their lines in that point's own structure, and angles are in degrees.", "free_energies": "A free energy adds to each method's energy the zero-point and thermal terms of a rigid rotor and harmonic oscillator, with Grimme's free-rotor entropy for soft modes, at 1 mol/L. Each state is the lowest arrangement that was found for it, with no symmetry number or entropy of conformers, so values are for one bond. Changes of conformer and of hydrogen bonds, the moves of protons away from an intermediate's centre or within the reactants' and products' complexes, and a metal's uptake of water are all taken to be fast.", "barriers_and_rates": "The barrier is the largest rise in free energy along the path, from the separate reactants, their complex, or any intermediate that is reached before that rise's top. B3LYP-D4, with estimated thermal terms, judges which minima off the path are so reached. But where such a minimum seemed deep enough to raise the barrier, and its way in lay within about 30 kJ/mol of that top, ωB97M-V at 25 °C settles it for all methods. Every method's barrier is along the path that is lowest by ωB97M-V, which needn't be its own lowest. Rates are Eyring's, with no tunnelling or recrossing. The continuum is that of pure water at 25 °C at every temperature, which is a rough stand-in for a hot or concentrated bath, and its own entropy is counted in the energy. Bringing molecules together costs a gas's entropy here, so a barrier from the separate reactants probably grows too fast with temperature, by roughly 15 kJ/mol in 100 K, and these rates give no reliable activation energy."}, "known_errors": "These calculations missed their check against measurements, in every method. On 31 measured rates of molecules in water, ωB97M-V's barriers are 13 kJ/mol (17%) off on average, which is over a hundredfold in rate. It orders 49 of 53 clearly different pairs of molecules' rates rightly, but its differences are about as far off as the measured ones are large. Against 19 etch rates of Si, Ge and their compounds, each taken as one site's barrier, it's 27 kJ/mol (30%) off, and orders only 16 of 21 clear pairs rightly, so it doesn't predict selectivities. Its 22 activation energies are 30 kJ/mol (51%) too low on average. No molecule tested an oxidation, fluoride's attack on Si, or any bond of Si or Ge but Si–O, and nothing tested HfO₂, ZrO₂, a low-k film or any III–V compound but AlN. For Si–Si and Si–H bonds, ωB97M-V's barriers are 4 kJ/mol (5%) off on average against five etch rates of silicon, in baths with no oxidant. In our oxidations by peroxides, ωB97M-V is on average 14 kJ/mol (about 12% of the barrier) above CCSD(T) at 100 highest saddles whose O–O is over 1.7 Å, by up to 49, but on average level with it at 292 shorter ones. So a barrier with a long O–O is probably too high, and its choice between two mechanisms with unlike O–O lengths is unreliable. The products' complex is the lowest oxidised form that was found, which may lie further steps beyond the last saddle. In our own tests, three new searches in place of the one, with an earlier and less thorough way of following them up, moved 102 barriers by 4 kJ/mol (6%) on average, 13 of them by over 10, and by at most 26. Converging and vibrating the structures again in a triple-zeta basis on every atom moved 21 smaller cases' barriers by 1.2 kJ/mol (1.4%) on average, and by at most 4. The forces leave out the grid's response. Adding it, on a finer grid, moved 34 structures' free energies by 0.3 kJ/mol on average (0.4% of a typical barrier), and by at most 3.", "separate_reactants": {"about": "The zero of every level is the cluster alone at 1 mol/L, and the etchant together with its waters at 1 mol/L, each in the continuum. That leaves out the coming together of Cl⁻, H₃O⁺ and H₂O₂ from a dilute bath, whose free energy is +42 kJ/mol by ωB97M-V at 1 mol/L, from three waters round each.", "cluster": {"centre": "Si1", "centre's_charge": 0.59, "centre's_neighbours": [{"atoms": "Si1–H2", "group": "H, which leaves", "length_ang": 1.484, "bond_order": 0.97, "charge": -0.15}, {"atoms": "Si1–H3", "group": "H", "length_ang": 1.484, "bond_order": 0.97, "charge": -0.15, "angle_from_the_leaving_atom": 109}, {"atoms": "Si1–H4", "group": "H", "length_ang": 1.484, "bond_order": 0.97, "charge": -0.15, "angle_from_the_leaving_atom": 109}, {"atoms": "Si1–H5", "group": "H", "length_ang": 1.484, "bond_order": 0.97, "charge": -0.15, "angle_from_the_leaving_atom": 109}], "highest_filled_eV": -12.002, "lowest_empty_eV": 1.336}, "etchant_with_its_waters": {"molecules": "H₂O₂ + Cl⁻ + H₃O⁺ + 2 H₂O", "highest_filled_eV": -9.955}}, "mechanism": "oxidation in one step", "lowest_path_found": [{"point": "the reactants' complex", "molecules": "H₂O₂ + SiH₄ + Cl⁻ + H₃O⁺ + 2 H₂O", "free_energy_at_25_C_kJ_per_mol": {"ωB97M-V": 27.7, "PBE0-D3(BJ)": 26.9, "r²SCAN-D4": 27.8, "LC-ωPBE-D3(BJ)": 27.6, "CCSD(T)": 28.4, "ωB97M-V in C-PCM": 31.3}, "energy_without_thermal_terms_by_ωB97M-V_kJ_per_mol": -10.1, "centre": "Si1", "centre's_charge": 0.58, "centre's_neighbours": [{"atoms": "Si1–H2", "group": "H, which leaves", "length_ang": 1.483, "bond_order": 0.96, "charge": -0.15}, {"atoms": "Si1–H9", "group": "H", "length_ang": 1.482, "bond_order": 0.97, "charge": -0.15, "angle_from_the_leaving_atom": 110}, {"atoms": "Si1–H10", "group": "H", "length_ang": 1.483, "bond_order": 0.97, "charge": -0.14, "angle_from_the_leaving_atom": 110}, {"atoms": "Si1–H11", "group": "H", "length_ang": 1.485, "bond_order": 0.96, "charge": -0.14, "angle_from_the_leaving_atom": 109}]}, {"point": "saddle 1", "what": "Between the two ends of its descents, Si1–O3 forms, H2–O3 forms, Si1–H2 breaks, O3–O4 breaks and H15 moves from O3 to O6.", "unstable_mode_per_cm": "649i", "that_mode_mostly_changes": ["H2–O3", "O3–O4"], "free_energy_at_25_C_kJ_per_mol": {"ωB97M-V": 147.7, "PBE0-D3(BJ)": 134.9, "r²SCAN-D4": 108.2, "LC-ωPBE-D3(BJ)": 166.2, "CCSD(T)": 145.8, "ωB97M-V in C-PCM": 151.6}, "energy_without_thermal_terms_by_ωB97M-V_kJ_per_mol": 105.4, "centre": "Si1", "centre's_charge": 0.73, "centre's_neighbours": [{"atoms": "Si1–H2", "group": "H, which leaves", "length_ang": 1.552, "bond_order": 0.7, "charge": -0.13}, {"atoms": "Si1–O3", "group": "O(O)", "length_ang": 1.906, "bond_order": 0.37, "charge": -0.5, "hydrogen_bonds_accepted": 1, "angle_from_the_leaving_atom": 61}, {"atoms": "Si1–H9", "group": "H", "length_ang": 1.488, "bond_order": 0.92, "charge": -0.18, "angle_from_the_leaving_atom": 121}, {"atoms": "Si1–H10", "group": "H", "length_ang": 1.489, "bond_order": 0.92, "charge": -0.19, "angle_from_the_leaving_atom": 120}, {"atoms": "Si1–H11", "group": "H", "length_ang": 1.525, "bond_order": 0.83, "charge": -0.23, "angle_from_the_leaving_atom": 94}], "other_changing_bonds": [{"atoms": "H2–O3", "length_ang": 1.778, "bond_order": 0.17}, {"atoms": "O3–O4", "length_ang": 1.649, "bond_order": 0.73}, {"atoms": "O6–H15", "length_ang": 1.026, "bond_order": 0.66}]}, {"point": "the products' complex", "molecules": "SiH₄O + H₃O⁺ + Cl⁻ + 3 H₂O", "free_energy_at_25_C_kJ_per_mol": {"ωB97M-V": -410.8, "PBE0-D3(BJ)": -409.7, "r²SCAN-D4": -410.2, "LC-ωPBE-D3(BJ)": -412.5, "CCSD(T)": -422.7, "ωB97M-V in C-PCM": -411.6}, "energy_without_thermal_terms_by_ωB97M-V_kJ_per_mol": -461.7, "centre": "Si1", "centre's_charge": 1.03, "centre's_neighbours": [{"atoms": "Si1–H2", "group": "H(O), which leaves", "length_ang": 2.958, "bond_order": 0, "charge": 0.39}, {"atoms": "Si1–O4", "group": "OH", "length_ang": 1.664, "bond_order": 0.74, "charge": -0.9, "hydrogen_bonds_accepted": 0}, {"atoms": "Si1–H9", "group": "H", "length_ang": 1.484, "bond_order": 0.91, "charge": -0.18}, {"atoms": "Si1–H10", "group": "H", "length_ang": 1.485, "bond_order": 0.9, "charge": -0.19}, {"atoms": "Si1–H11", "group": "H", "length_ang": 1.48, "bond_order": 0.93, "charge": -0.17}]}], "barrier": {"at_25_C_kJ_per_mol": {"ωB97M-V": 147.7, "PBE0-D3(BJ)": 134.9, "r²SCAN-D4": 108.2, "LC-ωPBE-D3(BJ)": 166.2, "CCSD(T)": 145.8, "ωB97M-V in C-PCM": 151.6}, "range_over_the_methods_kJ_per_mol": 58.0, "that_range_as_percent_of_ωB97M-V's_barrier": 39, "by_ωB97M-V_it_runs": "from the separate reactants to saddle 1", "its_parts_by_ωB97M-V_kJ_per_mol": {"energy_in_a_vacuum": 147.9, "the_continuum": -42.6, "zero_point_energy": 1.6, "thermal_enthalpy": -1.4, "minus_T_times_entropy": 42.2}, "the_same_rise_by_the_structures'_B3LYP-D4_kJ_per_mol": 135.1}, "rates": [{"celsius": 25, "barrier_by_ωB97M-V_kJ_per_mol": 147.7, "log10_of_the_rate_per_second_with_1_mol_per_L_of_etchant_with_its_parts_together": {"ωB97M-V": -13.1, "PBE0-D3(BJ)": -10.8, "r²SCAN-D4": -6.2, "LC-ωPBE-D3(BJ)": -16.3, "CCSD(T)": -12.8, "ωB97M-V in C-PCM": -13.8}}, {"celsius": 80, "barrier_by_ωB97M-V_kJ_per_mol": 155.8, "log10_of_the_rate_per_second_with_1_mol_per_L_of_etchant_with_its_parts_together": {"ωB97M-V": -10.2, "PBE0-D3(BJ)": -8.3, "r²SCAN-D4": -4.3, "LC-ωPBE-D3(BJ)": -12.9, "CCSD(T)": -9.9, "ωB97M-V in C-PCM": -10.7}}], "rival_saddles": [{"between_the_same_states_as": "saddle 1", "point": "saddle 2", "what": "Between the two ends of its descents, Si1–O4 forms, H2–O3 forms, Si1–H2 breaks, O3–O4 breaks and H20 moves from O8 to O3.", "unstable_mode_per_cm": "799i", "that_mode_mostly_changes": ["Si1–H2", "O3–O4", "Si1–O4"], "free_energy_at_25_C_kJ_per_mol": {"ωB97M-V": 149.0, "PBE0-D3(BJ)": 123.7, "r²SCAN-D4": 90.0, "LC-ωPBE-D3(BJ)": 171.2, "CCSD(T)": 134.9, "ωB97M-V in C-PCM": 144.0}, "energy_without_thermal_terms_by_ωB97M-V_kJ_per_mol": 121.3, "centre": "Si1", "centre's_charge": 0.68, "centre's_neighbours": [{"atoms": "Si1–H2", "group": "H, which leaves", "length_ang": 1.582, "bond_order": 0.62, "charge": -0.03}, {"atoms": "Si1–O4", "group": "OH(O)", "length_ang": 2.895, "bond_order": 0.12, "charge": -0.39, "hydrogen_bonds_accepted": 0, "angle_from_the_leaving_atom": 11}, {"atoms": "Si1–H9", "group": "H", "length_ang": 1.483, "bond_order": 0.94, "charge": -0.12, "angle_from_the_leaving_atom": 103}, {"atoms": "Si1–H10", "group": "H", "length_ang": 1.476, "bond_order": 0.96, "charge": -0.12, "angle_from_the_leaving_atom": 107}, {"atoms": "Si1–H11", "group": "H", "length_ang": 1.476, "bond_order": 0.96, "charge": -0.12, "angle_from_the_leaving_atom": 107}], "other_changing_bonds": [{"atoms": "O3–O4", "length_ang": 1.757, "bond_order": 0.61}, {"atoms": "O3–H20", "length_ang": 1.037, "bond_order": 0.64}, {"atoms": "O8–H20", "length_ang": 1.512, "bond_order": 0.2}]}], "net_reaction": {"about": "That bond's reaction with the neutral reagent, between separate molecules in the continuum with no explicit water, each at 1 mol/L but for water, which is pure. The path's own products may differ from these, as by taking up water. Against eight measured equilibria, ωB97M-V's net reactions are 28 kJ/mol (109%) too favourable for the four in which HF replaces a borate's OH, and 6 (47%) off on average for the rest.", "smiles": "OO + [SiH4] >> O + O[SiH3]", "free_energy_at_25_C_kJ_per_mol": {"ωB97M-V": -412.6, "PBE0-D3(BJ)": -406.2, "r²SCAN-D4": -408.1, "LC-ωPBE-D3(BJ)": -413.0, "CCSD(T)": -425.0, "ωB97M-V in C-PCM": -410.1}, "energy_without_thermal_terms_by_ωB97M-V_kJ_per_mol": -430.5}, "starts_in_the_search": 11982, "doubts": ["Some of these results are doubtful; see the notes after them."], "series": ["Si–H, with H or SiH₃ on the centre, in which what changes is the number of SiH₃ groups on the centre", "Si–H, with H or GeH₃ on the centre, in which what changes is the number of GeH₃ groups on the centre", "Si–H, with H or OH on the centre, in which what changes is the number of OH groups on the centre", "Si–H, with H or F on the centre, in which what changes is the number of F groups on the centre", "Si–H, with H or NH₂ on the centre, in which what changes is the number of NH₂ groups on the centre", "Si–H, with H or CH₃ on the centre, in which what changes is the number of CH₃ groups on the centre", "SiH₃–H with each etchant"], "structures_ang": {"the separate cluster": ["Si 0.000 0.000 0.000", "H 0.096 1.354 0.601", "H 1.251 -0.303 -0.740", "H -0.196 -1.005 1.074", "H -1.151 -0.045 -0.936"], "the reactants' complex": ["Si 2.215 0.678 -2.319", "H 0.751 0.900 -2.402", "O 0.353 1.967 0.777", "O 1.241 0.890 1.111", "Cl -2.604 1.155 1.178", "O -1.527 -1.507 2.431", "O 0.131 -1.436 0.492", "O -1.622 -0.660 -1.187", "H 2.489 -0.578 -1.582", "H 2.854 1.821 -1.623", "H 2.768 0.570 -3.693", "H -2.014 -0.692 2.155", "H 1.394 1.001 2.068", "H -0.561 1.600 0.948", "H -0.497 -1.584 1.299", "H -2.178 -2.226 2.389", "H -0.514 -1.176 -0.276", "H 0.625 -0.589 0.712", "H -1.252 -0.123 -1.907", "H -2.052 -0.013 -0.574"], "saddle 1": ["Si -2.265 0.836 1.635", "H -1.331 -0.234 2.261", "O -1.105 -0.161 0.499", "O -1.064 0.086 -1.132", "Cl -0.133 -2.489 -2.197", "O 1.459 -0.009 0.758", "O 1.061 1.685 -1.270", "O 2.285 -2.141 -0.300", "H -3.482 0.442 0.875", "H -1.713 2.154 1.218", "H -2.897 1.223 2.968", "H -0.302 0.736 -1.250", "H -0.736 -0.820 -1.490", "H 1.574 0.690 0.057", "H 0.440 -0.123 0.791", "H 2.331 -2.883 0.325", "H 0.920 2.630 -1.094", "H 1.577 1.643 -2.092", "H 1.839 -0.901 0.360", "H 1.542 -2.362 -0.921"], "the products' complex": ["Si 1.423 -2.586 -0.076", "H -1.233 -1.285 -0.052", "O -1.364 1.400 1.043", "O 0.299 -1.610 -0.820", "Cl 1.599 1.030 -1.676", "O -1.156 2.477 -1.283", "O 1.179 1.243 1.436", "O -2.022 -1.000 0.475", "H 2.521 -2.932 -1.012", "H 1.998 -1.913 1.116", "H 0.694 -3.806 0.334", "H -1.355 1.891 0.141", "H 0.646 -0.742 -1.159", "H 1.458 1.169 0.491", "H -0.270 2.108 -1.524", "H -1.039 3.441 -1.280", "H -0.373 1.318 1.295", "H 1.461 0.410 1.848", "H -2.777 -1.053 -0.132", "H -1.686 0.440 0.835"], "saddle 2": ["Si 0.874 0.114 3.242", "H 1.262 -0.489 1.832", "O 1.038 -1.316 -1.175", "O 1.080 -0.824 0.511", "Cl -1.858 -0.013 0.895", "O -1.392 -2.227 -1.274", "O -1.088 2.216 -1.184", "O 1.067 0.994 -2.250", "H 2.154 0.059 3.988", "H -0.155 -0.771 3.824", "H 0.414 1.498 3.016", "H 0.102 -1.712 -1.286", "H 0.107 -0.544 0.558", "H 0.280 1.491 -1.896", "H -1.840 -2.067 -2.120", "H -1.787 -1.581 -0.643", "H -0.867 3.024 -0.695", "H -1.377 1.573 -0.493", "H 0.948 0.962 -3.212", "H 1.037 -0.389 -1.639"]}, "notes_on_the_results": {"doubts": ["By PBE0-D3(BJ), r²SCAN-D4, CCSD(T) and ωB97M-V in C-PCM, saddle 2 is lower than saddle 1, so their own lowest path would cross that one."]}, "run_times": ["search by a learned potential (OrbMol-v2) plus a model of solvation, 4 runs (15 to 20 atoms): 177 to 1,007 s each on 16 vCPUs (AMD EPYC, Intel Xeon).", "convergence of saddles, with the descents to their ends, by B3LYP-D4 in C-PCM water, in PySCF, 2 runs (20 atoms): 458 to 466 s each on 8 vCPUs (AMD EPYC).", "relaxation of the lowest candidates by B3LYP-D4 in C-PCM water, in PySCF, 3 runs (20 atoms): 45 to 289 s each on 8 vCPUs (AMD EPYC).", "search by a learned potential (OrbMol-v2) plus a model of solvation (20 atoms): 307 s on 32 vCPUs (AMD EPYC).", "vibrations by B3LYP-D4 in C-PCM water, in PySCF, 4 runs (20 atoms): 215 to 287 s each on 16 vCPUs (AMD EPYC).", "def2-TZVPD single points in PySCF, in four functionals in SMD water, and in ωB97M-V also in C-PCM and a vacuum, 11 runs (3 to 20 atoms): 18 to 507 s each on 4 vCPUs (AMD EPYC, Intel Xeon).", "search by a learned potential (OrbMol-v2) plus a model of solvation, 4 runs (3 to 6 atoms): 10 to 60 s each on 4 vCPUs (AMD EPYC).", "relaxation of the lowest candidates by B3LYP-D4 in C-PCM water, in PySCF, 6 runs (3 to 15 atoms): 15 to 277 s each on 4 vCPUs (AMD EPYC, Intel Xeon).", "vibrations by B3LYP-D4 in C-PCM water, in PySCF, 6 runs (3 to 15 atoms): 7 to 371 s each on 4 vCPUs (AMD EPYC, Intel Xeon)."]}